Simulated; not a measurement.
{"formula": "Y2SnSi", "space_group": "P2_1/m", "property": "optical response and colour of a metal", "method": {"name": "r²SCAN", "program": "dft", "known_error": "In our tests on 21 metals, its reflectance near 633 nm missed the measured one by 4 percentage points in the median, but by 19 to 28 in copper, TiN and AuAl₂, and in an earlier test by 38 in VN."}, "notes": ["The spectrum is that of independent particles, without local fields or spin–orbit coupling. The free electrons' damping isn't calculated, but taken as 0.1 eV. The transitions between bands are smeared by 0.1 eV, and their lifetimes, which would smooth peaks and dips, are left out.", "A reflectance is a flat surface's at normal incidence, and the colour is that of its mirror reflection in daylight. They and ε are means over polarisations. The film is free-standing and has that mean ε, and the sunlight is AM1.5G. The sphere is far smaller than the wavelength, and a value for a range is a mean over photon energy. The dip is the lowest clear local minimum from 390 to 750 nm, and its place is only rough.", "The lowest plasmon is taken as the first energy at which ε₁ rises through zero with an ε₂ under 2, or under 5 if that zero is sharp. The strongest peak of energy loss can lie far higher. Over 8 eV ε₁ often grazes zero, so the plasmon can be many eV wide, and another zero could have counted. Its energy hasn't been tested against measurement."], "values": {"unscreened_plasma_energy_of_free_electrons_eV": 3.49, "least_unscreened_plasma_energy_over_polarisations_eV": 1.64, "polarisation_of_plasmon_and_onset": "in the direction in which the crystal conducts best", "lowest_plasmon_eV": 14.26, "interband_onset_eV": null, "reflectance_percent": {"450 nm": 45, "550 nm": 44, "633 nm": 41, "650 nm": 41}, "permittivity_at_633_nm": {"ε1": 7.7, "ε2": 13}, "dip_in_reflectance": {"wavelength_nm": 690, "reflectance_percent": 40}, "interband_ε2": {"0.5 eV": 13, "0.75 eV": 25, "1 eV": 24, "1.25 eV": 14, "1.5 eV": 13, "2 eV": 13, "3 eV": 15, "5 eV": 9.9}, "colour_CIELAB": {"L*": 72, "a*": -2, "b*": -2, "C*": 3}, "sunlight_absorbed_by_an_opaque_piece_percent": 52, "daylight_through_a_10_nm_film_percent": 30, "width_of_hyperbolic_range_eV": 0.26, "absorption_of_a_small_sphere_in_water_um2_per_um3": {"400 to 700 nm": 13, "700 to 1350 nm": 7.6}, "mean_interband_ε2_from_800_to_2500_nm": 18}, "structure": {"cell": {"a": 5.967, "b": 4.041, "c": 8.592, "beta": 107.78}, "sites": [["Y", "2e", 0.1916, 0.25, 0.4201], ["Y", "2e", 0.7252, 0.25, 0.9402], ["Sn", "2e", 0.622, 0.25, 0.2908], ["Si", "2e", 0.118, 0.25, 0.7945]], "relaxed_in": "r²SCAN", "starting_structure": "a calculated one from the Alexandria database"}, "ground_state": {"method": "r²SCAN", "program": "dft", "energy_above_hull_meV_per_atom": 44, "magnetic_order": "none"}, "notes_on_the_results": {"notes": ["The free electrons' plasma energy is 3.49 eV (5.2 along b, 2.6 at 17° from a and 1.6 at 35° from c). The plasmon is given for light polarised in the direction in which the crystal conducts best. That polarisation's ε₁ first rises through zero at 1.31 eV, but with an ε₂ of 11 that is too damped to count as a plasmon. The lowest zero that is sharp, or has little loss, is the plasmon at 14.26 eV.", "Up to 8 eV, the mean ε₂ of the transitions between bands has local peaks of 29 at 0.9 eV and 16 at 2.4 eV. For light polarised in the direction in which the crystal conducts best, the ε₂ of the transitions between bands is already over 1 at 0.3 eV, the lowest energy that is looked at, so no onset is given. A clear window, in which it stays under 1 just above the plasmon, is looked for only where the plasmon lies under 5 eV.", "At 633 nm, depending on the polarisation, the reflectance runs from 39 to 44%, a contrast of 5 points.", "The absorption of a small sphere of it in water has no strong, clear peak between 0.5 and 5 eV, but rises to 52 μm² per μm³ by 5 eV. The sphere's plasmon needs ε₁ near −3.5 and a small ε₂.", "From 0.51 eV to 0.77 eV the crystal is hyperbolic: ε₁ is negative for one polarisation and positive for another, and in both larger in size than ε₂. The loss matters least at 0.60 eV, where ε is −58 + 19i along b and 19 + 15i at 42° from c. Its lower end is set by the positive ε₁, and just beyond it ε is 14 + 14i at 41° from c. Its upper end is set by the positive ε₁, and just beyond it ε is 20 + 21i at 29° from c."]}, "run_times": {"this_property": ["r²SCAN single point with independent-particle optics (8 atoms, 288 k-points, 144-point k-mesh for the optics, 118 bands, k·p interpolation between the k-points): 2.0 min on 4 vCPUs (AMD EPYC)."]}}